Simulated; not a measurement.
{"formula": "Au4ZnGa", "space_group": "Cmc2_1", "property": "relaxed structure and formation energy", "method": {"name": "r²SCAN", "program": "dft", "known_error": "On alloys and other crystals with few anions or none in our tests, it missed measured formation enthalpies by 0.05 eV per atom and volumes by 1.5% on average. Its competing phases and elements may have used any of our builds. Put on one zero, their energies agreed within 0.13 meV per atom in nine of ten, but about one magnetic run in fifty ended in another state."}, "notes": ["The values with spin–orbit coupling rest on a further run, with no atom moved. All the others leave it out.", "The hull is built from a list of measured and predicted phases of these elements, in the same method. Most of those were relaxed by a learned potential and then loosely by DFT, which in a few left the potential's cell as it was.", "In our tests the cohesive energies of 22 transition metals missed by 0.4 eV per atom on average, and a compound carries its elements' errors in proportion.", "The states at the Fermi level are averaged over about 0.1 eV.", "A label such as Au1 counts that element's sites, in the structure's order.", "The formation energy is relative to fcc Au, hcp Zn and α-Ga.", "Our list of phases has no other structure of this formula, so none was compared."], "values": {"formation_energy_eV_per_atom": -0.139, "energy_above_hull_meV_per_atom": 34, "cohesive_energy_eV_per_atom": 3.14, "band_gap_eV": 0.0, "states_at_fermi_level_per_eV_per_atom": 0.24, "unenhanced_sommerfeld_coefficient_mJ_per_K2_per_mol_of_atoms": 0.57, "density_g_per_cm3": 14.65, "volume_Å3_per_atom": 17.43, "magnetic_order": "none", "formation_energy_with_spin_orbit_eV_per_atom": -0.143, "band_gap_with_spin_orbit_eV": 0.0, "states_at_fermi_level_with_spin_orbit_per_eV_per_atom": 0.25, "dimensions_of_bonding": 3, "is_polar": true, "nearest_neighbours_Å": {"Au–Ga": 2.53, "Au–Zn": 2.56}, "neighbours": {"Au1": "4 Ga (2 at 2.66 and 2 at 2.89 Å) and 8 Au (2 at 2.91, 4 at 2.95 and 2 at 3.23 Å)", "Au2": "1 Ga at 2.53 Å, 3 Zn (1 at 2.56 and 2 at 2.65 Å) and 6 Au at 2.84 to 3.23 Å", "Au3": "3 Zn (2 at 2.72 and 1 at 2.77 Å), 8 Au at 2.84 to 3.23 Å and 1 Ga at 2.92 Å", "Au4": "2 Zn at 2.66 Å, 2 Ga at 2.66 and 2.69 Å and 8 Au at 2.86 to 3.23 Å", "Zn": "8 Au at 2.56 to 2.77 Å and 2 Zn at 3.23 Å", "Ga": "8 Au at 2.53 to 2.92 Å and 2 Ga at 3.23 Å"}, "lowest_mixture_of_other_formulas": [{"formula": "Au3Zn", "space_group": "Cmce", "share_of_atoms": 0.667, "formation_energy_eV_per_atom": -0.149, "structure_is_from": "the Materials Project"}, {"formula": "AuGa", "space_group": "Pnma", "share_of_atoms": 0.333, "formation_energy_eV_per_atom": -0.219, "structure_is_from": "the Materials Project"}], "energy_above_that_mixture_meV_per_atom": 34}, "structure": {"cell": {"a": 3.232, "b": 18.26, "c": 7.089}, "sites": [["Au", "4a", 0, 0.0418, 0], ["Au", "4a", 0, 0.3065, 0.0961], ["Au", "4a", 0, 0.323, 0.4938], ["Au", "4a", 0, 0.4241, 0.8293], ["Zn", "4a", 0, 0.1911, 0.3003], ["Ga", "4a", 0, 0.438, 0.2073]], "relaxed_in": "r²SCAN", "before_relaxation": {"source": "a calculated one from the Alexandria database", "space_group": "Cmc2_1", "cell": {"a": 3.207, "b": 18.515, "c": 7.263}, "sites": [["Au", "4a", 0, 0.0416, 0], ["Au", "4a", 0, 0.3066, 0.0907], ["Au", "4a", 0, 0.3234, 0.4844], ["Au", "4a", 0, 0.4245, 0.8274], ["Zn", "4a", 0, 0.1914, 0.2926], ["Ga", "4a", 0, 0.4377, 0.2028]]}}, "notes_on_the_results": {"notes": ["DFT reaches this structure both by itself and after a learned potential has taken the relaxation's first steps. No distortion of lower symmetry was looked for, except any that an order of spins or orbitals brings, so the crystal may be unstable against one.", "No lower state came from starting with parallel spins."]}, "run_times": {"relaxation_and_ground_state": ["The learned potential PET-MAD, first guess at the structure, which DFT may not use (12 atoms): 13 s on 4 vCPUs (Intel Xeon).", "r²SCAN single point, 6 runs (12 atoms): from 15 s (40 k-points, spin-polarised) to 58 s (400 k-points) on 4 vCPUs, summing to 2.8 min.", "r²SCAN relaxation, 2 runs (12 atoms): 24 s (240 k-points, 8 steps) and 28 s (400 k-points, 6 steps) on 16 vCPUs.", "r²SCAN relaxation (12 atoms, 80 k-points, 5 steps): 20 s on 4 vCPUs (AMD EPYC).", "r²SCAN single point with band energies (12 atoms, 240 k-points, bands at 186 k-points): 17 s on 16 vCPUs (AMD EPYC).", "r²SCAN single point with density of states (12 atoms, 80 k-points, 640-point k-mesh for the density of states): 10 s on 16 vCPUs (AMD EPYC).", "r²SCAN+SOC single point with density of states (12 atoms, 80 k-points, 640-point k-mesh for the density of states): 35 s on 16 vCPUs (AMD EPYC).", "Together these used 44 vCPU-minutes."]}}